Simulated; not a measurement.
{"formula": "La3N2Se", "space_group": "Cmcm", "property": "orbital make-up of the electronic states", "method": {"name": "r²SCAN, with Löwdin's projections of the states", "program": "our DFT code", "known_error": "In our tests on 61 crystals, our DFT code and VASP agreed within 0.05 eV on a centre and 1 point on a share nine times in ten, but another choice of orbitals often changes a share by 10 to 60% of itself, and typically moves a centre by 0.1 eV, or by 0.3 for an early metal's d and 0.7 for a metal's p."}, "notes": ["Our DFT code projects the states on free atoms' orbitals, made orthogonal by Löwdin's method, and our own script averages over energy, so counts and shares are approximate.", "A shell's centre is the mean energy of the middle 80% of its filled states, over all its element's atoms, and its marks are the means around their 10% and 90% points. Its count includes its share of the bonds, so a formally empty shell has one too.", "What a shell has below the lowest energy that is counted, as in the 2s bands of N, O and F, is left out, so its count can be short.", "Energies are from the Fermi level, and states are counted down to −12 eV. A shell may have gaps between its marks, so its centre is a mean and needn't be a level. Weight in a distant band can pull a mark far out, and the centre too.", "Densities of states are of both spins, and are converged to about 5%, except beside narrow peaks and in dips. Those at the Fermi level are averaged over about 0.1 eV, so beside a steep edge they take in its tail.", "The rest of the states lies in shells that aren't named, such as most elements' outer s, or in no orbital, as between the atoms. Most metals' empty p shells aren't projected on, so their neighbours' counts and shares take in part of that weight.", "The d shell of La is wide enough to take in part of the neighbours' states, so its weight in the filled states and at the Fermi level can be too high.", "The f shell of La is empty in the free atom, so its count is mixed in from other states, and its weight in the filled states and at the Fermi level depends much on the projection.", "These states are calculated without spin–orbit coupling, which would split Se 4p."], "caution": "The crystal's structure or ground state is in some doubt; see the notes after the results.", "structure": {"cell": {"a": 4.041, "b": 13.482, "c": 10.062}, "sites": [["La", "4c", 0, 0.0647, 0.25], ["La", "8f", 0, 0.3801, 0.0631], ["N", "4a", 0, 0, 0], ["N", "4c", 0, 0.4729, 0.25], ["Se", "4c", 0, 0.7486, 0.25]], "relaxed_in": "r²SCAN", "starting_structure": "a calculated one from the Alexandria database"}, "values": {"filled_shells": {"La 5d": {"electrons_per_atom": 1.5, "centre_eV": -3.19, "lower_mark_eV": -4.5, "upper_mark_eV": -0.6}, "La 4f": {"electrons_per_atom": 0.2, "centre_eV": -2.76, "lower_mark_eV": -3.9, "upper_mark_eV": -0.9}, "N 2p": {"electrons_per_atom": 3.8, "centre_eV": -3.04, "lower_mark_eV": -4.0, "upper_mark_eV": -2.3}, "Se 4p": {"electrons_per_atom": 4.6, "centre_eV": -3.91, "lower_mark_eV": -4.7, "upper_mark_eV": -2.7}}, "states_at_the_fermi_level_per_eV_per_atom": 0.36, "mean_states_per_eV_per_atom_in_ranges_from_the_fermi_level": {"−1.5 to 0 eV": 0.11, "−0.3 to 0 eV": 0.33, "0 to 0.3 eV": 0.45, "0 to 1.5 eV": 0.62}, "shares_at_the_fermi_level_percent": {"La 5d": 71, "La 4f": 9, "N 2p": 6, "Se 4p": 2, "the rest": 13}, "states_at_the_fermi_level_per_eV_per_atom_of_its_element": {"La 5d": 0.5, "La 4f": 0.065, "N 2p": 0.063, "Se 4p": 0.037}}, "ground_state": {"method": "r²SCAN", "program": "our DFT code", "energy_above_hull_meV_per_atom": 59, "magnetic_order": "ferromagnetic"}, "notes_on_the_results": {"notes": ["Within 1.5 eV of the Fermi level the density of states, per eV and atom and averaged over about 0.1 eV, is highest (0.96) at the upper end of that range. Unaveraged, it is under 0.002, as in a gap or a very light band, from about −1.73 to −0.78 eV.", "The remaining notes are on the crystal's structure and ground state.", "The crystal lies 59 meV per atom above another structure of this formula, one from OQMD in space group P-3m1.", "DFT often gives a metal weak moments that the real one lacks, so this one's may not be real."]}, "run_times": {"this_property": ["Our DFT code, r²SCAN single point with density of states, 2 runs (12 atoms, 324 k-points, 2,023-point k-mesh for the density of states, spin-polarised): 3.6 to 4.5 min each on 16 vCPUs (Intel Xeon)."]}}